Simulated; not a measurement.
{"material": "amorphous SiO₂/largely crystalline HfO₂ with an oxide layer of 75% Tm and 25% In", "family": "dipole layers between amorphous silica and largely crystalline hafnia", "design": {"dopant": "Tm", "codopant": "In", "share": 25}, "added_cations_1e14_per_cm2": {"In": 1.81, "Tm": 5.44}, "method": "Learned potentials made this structure. NEP89 quenched the two films, and PET-MAD relaxed them, and then, with every mass set to 25 u, melted the middle of the stack at 5000 K, held it at 3200 K for 4.5 ps, cooled it to 1400 K in 9 ps and then to 100 K, and relaxed it. r²SCAN in our DFT code at 500 eV (PAW, Γ point, dipole correction) then relaxed it for up to 12 steps, towards 0.12 eV/Å. Atoms tagged 0 stayed where the potentials put them, and those tagged 2 moved as one body. The undoped stacks' and crystalline oxides' values were calculated beforehand in our DFT code, with the same PAW files. A threshold shift is the vacuum step of a blank, which is the same stack with a layer of HfO₂, less this stack's. The learned potential is poor for open 4f shells, so it melted Lu in place of Tm, and only the DFT relaxation tells the two apart. There Tm is trivalent, with its 4f electrons held in the core, so their levels are left out of the gap.", "check_against_measurements": "This method missed its check: for six elements, differences between mean shifts were 0.32 V off, where 0.25 was allowed and predicting no change gives 0.44. That supports a large change's direction, and not its size. The other quantities are unchecked. No measured shift was compared for In. No measured shift was compared for Tm.", "limits": "There is no silicon channel, gate metal or fixed charge, and the layer was put at the interface by hand. The potentials have no explicit long-range electrostatics. PET-MAD's energies favour large dipoles more than r²SCAN's do, so it probably exaggerates differences between layers. The slab's free faces can set its gap. The melt's height is fixed by an assumed volume for each oxide, which the added thickness mostly repeats.", "note": "This is one small glass. Its step scatters from glass to glass by 0.6 to 1.2 V, depending on the layer, so only the mean of many is a prediction. A state's shares are as our DFT code divides it among the atoms, and another division would give other shares.", "caution": "Some of these results are doubtful; see the notes after them.", "zero_of_the_shifts": "The blank only adds HfO₂ to HfO₂, which should shift nothing, yet its vacuum step lies 0.26 ± 0.05 V from that of the stack with no layer, for an unknown cause. So the zero of these shifts is unsure by about that much, and those from the blank were mostly more negative than the measured ones. This layer's mean shift is negative from the blank and positive from the stack with no layer, so the calculation doesn't show which way it moves a threshold.", "threshold_shift_of_all_cells_V": {"mean": -0.171, "standard_error": 0.075, "cells": 128, "mean_from_the_stack_with_no_layer": 0.094}, "r2SCAN": {"vacuum_step_hafnia_less_silica_eV": -1.474, "slab_gap_eV": 3.817, "highest_filled_state_shares": {"O": 0.95, "Si": 0.04, "Hf": 0.0, "Tm": 0.01, "In": 0.0}, "lowest_empty_state_shares": {"O": 0.52, "Si": 0.03, "Hf": 0.11, "Tm": 0.02, "In": 0.33}, "threshold_shift_V": 0.056, "largest_force_left_eV_per_angstrom": 0.107, "dopants": {"In": {"effective_coordination_number": 4.48, "oxygen_bond_angstrom": 2.125, "share_of_its_oxygens_on_Si": 0.4, "share_of_its_oxygens_on_Hf": 0.6}, "Tm": {"effective_coordination_number": 5.43, "oxygen_bond_angstrom": 2.206, "share_of_its_oxygens_on_Si": 0.5, "share_of_its_oxygens_on_Hf": 0.57}}, "Si_O_Si_bridges": 40, "oxygens_on_one_Si": 17, "O_O_bonds": 0}, "structure_from_the_learned_potentials": {"cell_angstrom": [10.5, 10.5, 29.0], "elements": "O O O O O O Si O O O O O Si Si O O Si O O Si O O Si Si O O O Si O Si Si O O O O O Si O O O Si O O Si Si Si O Si Si Si Si Si O O Si Si O O O O O Si O O Si O O O O O O O Hf O Hf Hf O Hf Hf Hf O Hf O O O O O O O Hf Hf O Hf Hf O O O O Hf O O O Hf O O O O Hf O O O O O Hf O O O Hf Hf Hf O Hf O O O Hf Hf O O O O O O O O O O Hf Hf O O O Hf O O Tm Tm O O O Tm O Tm In O O O Tm O O In Tm O O", "tags": "11011101000011110100001111110101011001101010001011111001111110011000000121112121222212212121211121221121211211122111211112222122112212222121112211111111111111111111", "positions_angstrom": [[9.482, 2.668, 11.557], [3.826, 1.892, 12.945], [5.738, 10.232, 6.237], [8.994, 10.148, 16.0], [2.882, 5.647, 12.823], [4.511, 1.253, 10.524], [6.43, 6.566, 7.466], [1.595, 10.425, 12.822], [1.25, 0.537, 7.351], [0.655, 1.933, 5.23], [3.642, 8.702, 6.676], [6.142, 5.999, 8.987], [10.134, 6.137, 10.526], [5.146, 6.818, 9.966], [10.078, 1.252, 9.0], [4.649, 9.797, 12.069], [0.728, 7.141, 7.867], [2.262, 1.946, 9.358], [9.621, 7.134, 5.32], [8.644, 1.46, 8.205], [10.139, 5.967, 7.624], [3.02, 0.403, 5.558], [4.51, 5.845, 12.624], [7.665, 3.752, 16.414], [7.54, 9.08, 12.235], [9.121, 0.903, 13.606], [10.311, 9.419, 11.184], [1.878, 7.436, 15.438], [0.461, 9.756, 5.125], [5.786, 8.659, 12.36], [0.999, 1.764, 8.387], [1.965, 7.998, 11.827], [2.16, 6.698, 7.214], [0.609, 7.012, 9.513], [5.224, 7.212, 13.146], [4.944, 6.432, 6.751], [1.363, 0.512, 5.734], [8.001, 2.581, 9.225], [8.632, 5.095, 16.366], [7.773, 0.113, 7.979], [3.341, 0.712, 9.56], [8.379, 9.39, 5.808], [0.635, 5.657, 11.743], [7.14, 9.61, 6.865], [4.124, 10.233, 6.615], [3.674, 7.267, 7.386], [4.911, 4.589, 13.544], [10.28, 2.947, 6.215], [1.602, 6.643, 12.588], [9.15, 8.604, 11.994], [1.458, 9.545, 11.501], [8.459, 3.506, 10.521], [8.526, 3.464, 13.917], [0.056, 8.493, 7.271], [9.87, 8.713, 5.818], [4.827, 0.919, 12.113], [9.522, 8.783, 13.6], [0.5, 2.624, 13.865], [9.365, 4.815, 10.016], [9.084, 7.151, 11.282], [7.186, 3.967, 11.349], [9.252, 5.818, 6.268], [8.962, 2.128, 6.753], [5.823, 7.985, 10.821], [9.506, 2.447, 13.173], [9.746, 4.379, 5.624], [3.961, 7.389, 8.981], [6.796, 8.162, 7.529], [7.65, 5.815, 6.673], [4.055, 0.388, 8.108], [0.745, 3.134, 7.53], [2.371, 10.048, 10.227], [5.246, 6.708, 22.345], [1.898, 4.339, 19.966], [5.306, 5.722, 18.483], [10.23, 8.396, 19.688], [5.245, 2.824, 23.818], [3.622, 8.308, 19.777], [3.495, 4.12, 23.448], [8.729, 5.621, 18.398], [1.746, 2.825, 23.821], [6.997, 9.371, 23.446], [10.496, 0.341, 22.06], [6.995, 2.87, 21.864], [7.537, 8.048, 15.368], [5.248, 8.076, 23.816], [5.245, 0.016, 23.87], [5.198, 1.701, 20.216], [3.494, 2.869, 21.863], [7.846, 9.873, 14.264], [3.496, 9.371, 23.446], [3.133, 9.82, 18.572], [6.993, 4.12, 23.448], [0.07, 3.256, 19.805], [0.418, 9.954, 18.647], [8.567, 9.474, 19.293], [3.496, 0.342, 22.056], [3.657, 1.82, 18.085], [8.744, 6.706, 22.346], [10.499, 8.121, 21.86], [0.877, 8.682, 15.797], [0.169, 2.127, 18.176], [10.496, 9.368, 23.447], [1.823, 1.741, 20.119], [3.497, 5.593, 22.059], [5.289, 9.508, 19.864], [5.343, 4.206, 19.872], [1.745, 6.706, 22.344], [1.295, 1.178, 16.204], [6.99, 4.115, 17.948], [8.732, 2.526, 16.538], [8.746, 8.075, 23.817], [8.745, 0.017, 23.875], [7.021, 2.845, 19.713], [8.727, 4.224, 19.849], [8.822, 6.929, 20.235], [10.496, 2.868, 21.866], [5.083, 0.352, 18.408], [1.793, 0.788, 18.146], [3.587, 3.104, 19.715], [3.576, 4.487, 17.993], [5.247, 1.457, 22.345], [3.497, 8.12, 21.861], [1.745, 5.266, 23.871], [5.245, 5.266, 23.873], [1.941, 5.781, 18.424], [1.746, 1.456, 22.348], [8.747, 2.826, 23.821], [2.538, 3.683, 15.306], [3.651, 7.004, 18.299], [8.742, 5.266, 23.874], [6.994, 5.592, 22.058], [1.66, 7.272, 19.972], [6.999, 8.121, 21.86], [1.745, 8.075, 23.815], [6.998, 0.344, 22.058], [1.746, 0.016, 23.873], [5.386, 8.042, 15.621], [10.495, 4.12, 23.45], [1.105, 6.851, 14.094], [5.195, 6.911, 20.227], [5.492, 9.456, 16.986], [8.748, 1.458, 22.349], [10.493, 5.593, 22.06], [6.862, 1.342, 18.289], [8.947, 0.696, 18.01], [6.584, 3.258, 13.197], [3.388, 7.935, 15.221], [6.314, 1.239, 12.694], [8.804, 1.753, 20.159], [0.355, 3.203, 16.21], [5.915, 9.301, 14.042], [2.448, 3.337, 13.295], [4.388, 4.337, 15.795], [10.004, 7.252, 17.992], [6.32, 3.464, 15.526], [7.043, 6.762, 18.263], [6.991, 8.245, 19.768], [5.288, 6.104, 16.367], [1.711, 6.232, 16.494], [9.4, 8.029, 16.172], [0.498, 0.025, 14.583], [4.628, 5.704, 11.03], [0.18, 4.655, 18.14]]}, "structure_after_r2SCAN": {"cell_angstrom": [10.5, 10.5, 29.0], "elements": "O O O O O O Si O O O O O Si Si O O Si O O Si O O Si Si O O O Si O Si Si O O O O O Si O O O Si O O Si Si Si O Si Si Si Si Si O O Si Si O O O O O Si O O Si O O O O O O O Hf O Hf Hf O Hf Hf Hf O Hf O O O O O O O Hf Hf O Hf Hf O O O O Hf O O O Hf O O O O Hf O O O O O Hf O O O Hf Hf Hf O Hf O O O Hf Hf O O O O O O O O O O Hf Hf O O O Hf O O Tm Tm O O O Tm O Tm In O O O Tm O O In Tm O O", "tags": "11011101000011110100001111110101011001101010001011111001111110011000000121112121222212212121211121221121211211122111211112222122112212222121112211111111111111111111", "positions_angstrom": [[9.516, 2.726, 11.451], [4.039, 1.901, 13.002], [5.738, 10.232, 6.237], [9.152, 10.186, 15.823], [2.943, 5.746, 12.821], [4.48, 1.247, 10.54], [6.43, 6.566, 7.466], [1.645, 10.525, 12.635], [1.25, 0.537, 7.351], [0.655, 1.933, 5.23], [3.642, 8.702, 6.676], [6.142, 5.999, 8.987], [10.171, 6.128, 10.508], [5.154, 6.83, 9.946], [10.077, 1.25, 8.994], [4.665, 9.754, 12.025], [0.728, 7.141, 7.867], [2.258, 1.947, 9.365], [9.621, 7.134, 5.32], [8.644, 1.46, 8.205], [10.139, 5.967, 7.624], [3.02, 0.403, 5.558], [4.565, 5.875, 12.59], [7.879, 3.775, 16.176], [7.611, 9.093, 12.133], [9.203, 0.987, 13.478], [10.338, 9.434, 11.043], [2.054, 7.56, 15.297], [0.461, 9.756, 5.125], [5.862, 8.661, 12.302], [0.999, 1.764, 8.387], [1.975, 8.028, 11.754], [2.16, 6.698, 7.214], [0.636, 7.01, 9.502], [5.371, 7.19, 13.099], [4.944, 6.432, 6.751], [1.363, 0.512, 5.734], [7.996, 2.603, 9.182], [8.91, 5.084, 16.126], [7.773, 0.113, 7.979], [3.34, 0.711, 9.538], [8.379, 9.39, 5.808], [0.694, 5.649, 11.712], [7.14, 9.61, 6.865], [4.124, 10.233, 6.615], [3.674, 7.267, 7.386], [4.917, 4.56, 13.446], [10.28, 2.947, 6.215], [1.635, 6.681, 12.533], [9.207, 8.627, 11.896], [1.472, 9.56, 11.38], [8.459, 3.544, 10.456], [8.558, 3.526, 13.8], [0.056, 8.493, 7.271], [9.87, 8.713, 5.818], [4.901, 0.862, 12.09], [9.631, 8.87, 13.477], [0.577, 2.719, 13.723], [9.363, 4.85, 9.967], [9.141, 7.143, 11.275], [7.171, 3.97, 11.28], [9.252, 5.818, 6.268], [8.962, 2.128, 6.753], [5.873, 7.991, 10.768], [9.569, 2.535, 13.064], [9.746, 4.379, 5.624], [3.961, 7.389, 8.981], [6.796, 8.162, 7.529], [7.65, 5.815, 6.673], [4.055, 0.388, 8.108], [0.745, 3.134, 7.53], [2.381, 10.004, 10.096], [5.51, 6.8, 22.111], [2.15, 4.429, 19.773], [5.573, 5.787, 18.275], [10.476, 8.477, 19.43], [5.51, 2.916, 23.585], [3.881, 8.399, 19.547], [3.76, 4.212, 23.215], [8.974, 5.697, 18.158], [2.01, 2.917, 23.587], [7.262, 9.464, 23.212], [10.76, 0.434, 21.826], [7.26, 2.963, 21.63], [7.685, 8.083, 15.166], [5.513, 8.169, 23.582], [5.51, 0.109, 23.637], [5.436, 1.785, 19.992], [3.758, 2.962, 21.63], [7.922, 9.961, 14.121], [3.76, 9.463, 23.212], [3.376, 9.923, 18.38], [7.258, 4.213, 23.215], [0.313, 3.362, 19.596], [0.674, 10.042, 18.417], [8.837, 9.576, 19.131], [3.76, 0.435, 21.823], [3.908, 1.915, 17.839], [9.008, 6.799, 22.113], [10.764, 8.213, 21.626], [1.09, 8.831, 15.648], [0.415, 2.24, 17.974], [10.761, 9.46, 23.214], [2.085, 1.825, 19.889], [3.762, 5.685, 21.826], [5.534, 9.602, 19.674], [5.594, 4.278, 19.652], [2.01, 6.799, 22.11], [1.48, 1.292, 16.003], [7.244, 4.185, 17.724], [8.924, 2.541, 16.351], [9.011, 8.168, 23.584], [9.01, 0.11, 23.642], [7.28, 2.92, 19.481], [8.965, 4.316, 19.622], [9.073, 7.002, 19.993], [10.761, 2.96, 21.633], [5.322, 0.435, 18.213], [2.031, 0.884, 17.911], [3.831, 3.177, 19.498], [3.806, 4.559, 17.802], [5.512, 1.55, 22.112], [3.762, 8.212, 21.628], [2.01, 5.358, 23.638], [5.51, 5.359, 23.639], [2.207, 5.875, 18.245], [2.01, 1.549, 22.114], [9.012, 2.918, 23.587], [2.629, 3.773, 15.167], [3.926, 7.09, 18.075], [9.007, 5.358, 23.641], [7.259, 5.685, 21.825], [1.92, 7.363, 19.744], [7.264, 8.213, 21.627], [2.01, 8.167, 23.581], [7.263, 0.437, 21.824], [2.011, 0.108, 23.64], [5.575, 8.052, 15.505], [10.759, 4.213, 23.216], [1.146, 6.949, 14.032], [5.462, 6.992, 19.996], [5.746, 9.485, 16.856], [9.012, 1.55, 22.116], [10.758, 5.685, 21.827], [7.11, 1.4, 18.099], [9.208, 0.766, 17.8], [6.584, 3.193, 13.108], [3.568, 7.996, 15.036], [6.438, 1.138, 12.579], [9.066, 1.848, 19.936], [0.515, 3.354, 16.045], [6.002, 9.339, 13.94], [2.592, 3.363, 13.167], [4.517, 4.327, 15.688], [10.18, 7.364, 17.728], [6.463, 3.452, 15.396], [7.282, 6.836, 17.999], [7.242, 8.335, 19.517], [5.481, 6.096, 16.16], [1.922, 6.348, 16.348], [9.608, 8.057, 15.841], [0.59, 0.155, 14.438], [4.62, 5.721, 10.999], [0.427, 4.774, 17.956]]}, "notes_on_the_results": {"known_limit": "Where our DFT code holds a lanthanide's 4f shell in the core, it uses pslibrary's PAW files with an added f projector. That projector was set by agreement with VASP, so a repeat in VASP isn't wholly independent. "}, "run_times": ["melt and quench of 2 cells with the learned potential PET-MAD, 64 runs (164 atoms): 2,062 to 6,628 s each on 4 vCPUs (AMD EPYC, Intel Xeon).", "r²SCAN relaxation in our DFT code, 128 runs (164 atoms): 166 to 1,168 s each on 16 vCPUs (AMD EPYC, Intel Xeon).", "HSE06 single point in our DFT code, 4 runs (164 atoms): 522 to 1,091 s each on 16 vCPUs (AMD EPYC, Intel Xeon)."]}